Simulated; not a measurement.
{"formula": "CaAg2SiS4", "space_group": "I222", "property": "large polarons", "method": {"name": "r²SCAN, by Fröhlich's model and Feynman's solution of it, from the band masses, the Born charges and the vibrations at Γ", "program": "dft", "known_error": "In our tests on six simple semiconductors and halides, the electrons' coupling lay within 20% of the value that follows from measurements in five (listed by Devreese, arXiv:cond-mat/0004497) and was half of it in CuCl (whose measured phonon we took from memory), and holes, edges of d or f bands and compounds of Pb, Bi or Po weren't tested."}, "notes": ["Masses are in electron masses, at the polar phonons' energy from each band edge, and α is the Fröhlich coupling. The model leaves out short-range forces, which can trap a carrier whatever its α.", "Here k is in the reciprocal vectors of the cell that is given.", "The remaining notes are on the crystal's structure and ground state.", "r²SCAN puts Cu's and Ag's filled d levels too high, so such a compound's gap is typically 0.6 to 1.1 eV too narrow, and can close."], "caution": "Some of these results are doubtful; see the notes after them.", "structure": {"cell": {"a": 6.815, "b": 7.096, "c": 7.027}, "sites": [["Ag", "4g", 0, 0.2876, 0], ["Ca", "2b", 0.5, 0, 0], ["Si", "2c", 0, 0, 0.5], ["S", "8k", 0.1801, 0.1734, 0.3242]], "relaxed_in": "r²SCAN", "starting_structure": "a calculated one, made by putting other elements into a structure from the Materials Project or the Crystallography Open Database and relaxing it with the learned potential PET-OMat"}, "values": {"electron_frohlich_coupling": 1.3, "electron_polaron_binding_meV": 34, "electron_polaron_mass_m_e": 0.37, "hole_frohlich_coupling": 1.54, "hole_polaron_binding_meV": 40, "hole_polaron_mass_m_e": 0.55, "mean_longitudinal_polar_phonon_meV": 25}, "ground_state": {"method": "r²SCAN", "program": "dft", "energy_above_hull_meV_per_atom": 32, "magnetic_order": "none"}, "notes_on_the_results": {"notes": ["ε∞ is 5.95 and ε₀ is 14.4, and 1/ε∞ − 1/ε₀, as a mean over directions, is 0.0975. The longitudinal polar modes that screen most lie between 13 and 66 meV. One mean stands for them only roughly.", "Electrons, at Γ: the conductivity mass is 0.29, and α uses ⟨√m⟩² = 0.30. Summed over the polar modes, α is 1.30, and with a mean phonon of 26 meV the length √(ħ/2mω) is 22.2 Å. The polaron is bound by 33.7 meV, and its mass is 0.37.", "Holes, at the zone-boundary point k = (0, 1, 0): the conductivity mass is 0.40, and α uses ⟨√m⟩² = 0.43. Summed over the polar modes, α is 1.54, and with a mean phonon of 26 meV the length √(ħ/2mω) is 18.5 Å. The polaron is bound by 40.4 meV, and its mass is 0.55. With the band's anisotropy, the coupling is taken to add to the polaron's mass as α = 1.70 would in a round band. By direction and band, the masses run from about 0.31 to 1.0 or more, so one mass stands for them only roughly.", "With so narrow a calculated gap, ε∞ and a light band's mass can be far off, and the polarons' values with them."]}, "run_times": {"this_property": ["r²SCAN DFPT Γ-point phonons, permittivity and Born charges with their ground state (8 atoms, 5×5×5 k-mesh, further k-points of its own for the field's response): 46 s on 16 vCPUs (Intel Xeon).", "r²SCAN single point with band energies, 2 runs (8 atoms, 5×5×5 k-mesh, bands at 56 k-points): 17 s each on 4 vCPUs (Intel Xeon).", "Together these used 15 vCPU-minutes."]}}